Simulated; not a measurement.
{"step": "HCN* → CN* + H*", "face": "Ru(10-15)", "about": "Part of a network of reactions for the thermal atomic layer deposition of Ru on itself. The slab was cut from the crystal at rev-vdW-DF2's lattice (a = 2.711, c = 4.276 Å), and is 7.2 Å thick, with its lowest 50% of atoms held. It has narrow (0001) terraces, between steps of both close-packed sorts. In rev-vdW-DF2's tests of this slab with Cl, CO and an adatom, a finer k-mesh than the energies' moved an energy of adsorption by up to 0.01 eV (0.6%), a wider cell (where the site was the same) by 0.01 eV (0.6%), and more held layers by 0.13 eV (7.0%), where the percentages are of those energies' mean size.", "method": "Plane-wave PAW DFT in our DFT code. rev-vdW-DF2 made the structures and vibrations, from starts that learned potentials proposed, and r²SCAN+rVV10, optB88-vdW and RPBE are single points on those structures. optB88-vdW is close kin to rev-vdW-DF2, so their agreement shows little, and RPBE has no dispersion, so it binds large fragments too weakly. A star marks what is adsorbed. Each fragment is alone in its cell on a clean face, where a film that grows is crowded and rough. Energies are electronic, with no zero-point energy unless they say so. The slab is Ru80, with its lowest 40 atoms held, in a cell of 1.35 nm² by 22.5 Å, with a dipole correction. Its k-mesh is 2×2 shifted for structures and 3×3 for energies, which are extrapolated from a Gaussian smearing of 0.2 eV. Each energy had a search for lower electronic states. rev-vdW-DF2's also tested for a magnet, and the other methods have spin only where it found one. Wavenumbers are with the slab held still, so by the reduced mass the stretch of a bond to one of its atoms is too low, by up to about half where that atom is much the lighter. Reactants and products are each at their lowest found, and apart, from runs that aren't among those timed here. Free molecules and solids were relaxed in rev-vdW-DF2 too, in cells and meshes of their own, and each method has one cutoff for them and the slab. Atoms count as bonded within 1.22 times the sum of their covalent radii plus 0.1 Å, and hollows of different stacking aren't told apart.", "search": "The learned potential PET-MAD began 18 scans and 40 guesses with the bonds half made, and refined the lowest, which it also tried at 24 other places. Another learned potential climbed from 32 copies of the lowest tops. DFT tried 2 of the lowest paths, and a lower one may exist. Moves between sites and conformers are taken to be faster than the step. One calculator jumped between all these structures, which is the likely cause of any warning on its trajectory's energy.", "known_errors": ["Against 15 barriers of small molecules on Ru, Rh, Ir and NiAl, derived from measurements (three are those of functionals that match molecular beams, one of them RPBE), the mean absolute error was 0.41 eV (46% of the mean size) in rev-vdW-DF2, 0.50 (55%) in r²SCAN+rVV10, 0.35 (39%) in optB88-vdW and 0.16 (18%) in RPBE. On average rev-vdW-DF2 put the 7 from the gas 0.56 eV (77%) too low, the 5 splittings on the surface 0.29 eV (31%) too low and the 3 recombinations 0.28 eV (22%) too high. In rev-vdW-DF2, 29 differences between them of over 0.2 eV (0.87 on average) were 58% off, and 86% had the right sign. So rev-vdW-DF2 missed our pass mark (0.2 eV and 25%, with differences under 50% off and 85% right in sign). RPBE met it. Trends between faces are barely tested. No measured case had a halogen, a precursor or a large ligand, or was on Mo or a silicide.", "A random 162 steps were searched again on PET-MAD alone, about three times as hard and from another seed. In rev-vdW-DF2 its top was over 0.1 eV lower (about 14% of a typical barrier) in 24, and that much higher in 11. Only 10 of the lower ones were converged saddles that lead to the products, and those were at most 0.5 eV lower.", "As a test of the program alone, VASP made r²SCAN+rVV10 single points on the same structures for 1099 steps of smaller fragments without spin. Its barriers differed from our DFT code's by a mean 0.004 eV (0.6% of their mean size), and by at most 0.03."], "outcome": "The top is a saddle that was converged on DFT's forces, with a negative curvature along its mode. DFT relaxations from its two sides gave the structures before and after it. Those could stop at 0.05 eV/Å, so either may be a shelf and no true minimum.", "top_above_the_reactants_eV": {"rev-vdW-DF2": 0.33, "r²SCAN+rVV10": 0.31, "optB88-vdW": 0.38, "RPBE": 0.3, "range": "0.08 eV, 24% of their mean size (0.07 eV without RPBE)"}, "top_above_the_free_molecule_eV": {"rev-vdW-DF2": -2.35, "r²SCAN+rVV10": -2.63, "optB88-vdW": -2.12, "RPBE": -1.46, "range": "1.17 eV, 55% of their mean size (0.51 eV without RPBE)", "signs": "agree"}, "reaction_energy_eV": {"rev-vdW-DF2": -0.41, "r²SCAN+rVV10": -0.48, "optB88-vdW": -0.4, "RPBE": -0.46, "range": "0.08 eV, 18% of their mean size (0.08 eV without RPBE)", "signs": "agree"}, "rates": {"about": "By transition-state theory, at kT/h over the highest in free energy of the top and the two sides, with no tunnelling, diffusion or count of equivalent paths. Where two fragments meet, a constant is per site, and is to be multiplied by both coverages. The adsorbate's atoms vibrate harmonically on a rigid slab, with imaginary modes and those under 50 cm⁻¹ raised to that, which understates the entropy of what is loosely bound.", "°C": [200, 300, 400], "forward": {"rev-vdW-DF2_zero_point_change_to_the_top_eV": -0.15, "rev-vdW-DF2_prefactor_over_the_top_at_300_°C_per_s": "1.4e+13", "log10_rate_constant_per_s": {"rev-vdW-DF2": [11.1, 11.5, 11.8], "r²SCAN+rVV10": [11.3, 11.7, 12.0], "optB88-vdW": [10.6, 11.1, 11.5], "RPBE": [11.4, 11.8, 12.0], "range": [0.8, 0.7, 0.5], "range_without_RPBE": [0.7, 0.6, 0.5]}}, "backward": {"rev-vdW-DF2_zero_point_change_to_the_top_eV": -0.02, "rev-vdW-DF2_prefactor_over_the_top_at_300_°C_per_s": "7.9e+12", "log10_rate_constant_per_s": {"rev-vdW-DF2": [5.1, 6.5, 7.5], "r²SCAN+rVV10": [4.7, 6.2, 7.2], "optB88-vdW": [4.8, 6.2, 7.3], "RPBE": [5.0, 6.4, 7.4], "range": [0.4, 0.3, 0.3], "range_without_RPBE": [0.4, 0.3, 0.3]}}, "from_the_gas": {"about": "Of an ideal gas that is trapped at every collision, and then either leaves or takes this step, on 15 sites a nm².", "collisions_per_site_and_s_at_10_Pa": [16000.0, 14000.0, 13000.0], "log10_chance_per_collision": {"rev-vdW-DF2": [0.0, 0.0, 0.0], "r²SCAN+rVV10": [0.0, 0.0, 0.0], "optB88-vdW": [0.0, 0.0, 0.0], "RPBE": [0.0, 0.0, 0.0], "range": [0.0, 0.0, 0.0], "range_without_RPBE": [0.0, 0.0, 0.0]}}}, "in_rev-vdW-DF2": {"apart": {"HCN*": "C to 2 Ru; N to 3 Ru", "CN*": "C to 3 Ru; N to 2 Ru", "H*": "H to 2 Ru"}, "along_the_path": {"before": {"eV_against_the_top_on_the_structures_mesh": -0.11, "parting_C1–H2_Å": 1.18, "bonded": "C to 3 Ru; H to 1 Ru; N to 2 Ru"}, "top": {"eV_against_the_top_on_the_structures_mesh": 0.0, "parting_C1–H2_Å": 1.5, "bonded": "C to 3 Ru; H to 1 Ru; N to 2 Ru"}, "after": {"eV_against_the_top_on_the_structures_mesh": -0.74, "parting_C1–H2_Å": 3.26, "bonded": "C to 3 Ru; H to 3 Ru; N to 2 Ru"}}, "at_the_top": {"bonds_to_the_slab_Å": {"C1–Ru(s)": [2.06, 2.1, 2.1], "H2–Ru(s)": [1.7], "N3–Ru(s)": [2.05, 2.05]}, "own_bonds_Å": {"C1–N3": 1.33}, "bader_charge_e": -0.94, "bader_charges_e": {"C1": 0.09, "H2": -0.03, "N3": -1.01}, "work_function_eV": {"clean": 4.87, "with_it": 4.91}, "d_band_centre_of_the_bonded_atoms_when_clean_eV": -1.45, "largest_move_of_a_slab_atom_Å": 0.15, "wavenumbers_cm-1": "741i 334 350 358 383 398 580 1167 1762", "structure_Å": "C1 0.00 0.00 0.01; H2 -1.20 -0.13 0.90; N3 1.13 0.12 0.71; Ru(s) 0.07 1.44 -1.52; Ru(s) 0.38 -1.39 -1.52; Ru(s) -1.95 -0.21 -0.63; Ru(s) 2.31 1.60 -0.09; Ru(s) 2.59 -1.06 -0.09"}}, "notes": ["No barrier was sought between the gas and its adsorbed state."], "run_times": ["a search for a fragment's poses with the learned potential PET-MAD (83 atoms): 197 s on 16 vCPUs (Intel Xeon).", "a search for a step's saddles with the learned potential PET-MAD (83 atoms): 693 s on 16 vCPUs (AMD EPYC).", "rev-vdW-DF2 search for a saddle and its ends in our DFT code, with the learned potential PET-MAD choosing the steps (83 atoms): 1,273 s on 16 vCPUs (Intel Xeon).", "rev-vdW-DF2 relaxation of a slab in our DFT code (80 atoms): 45 s on 16 vCPUs (AMD EPYC).", "rev-vdW-DF2 single point on a slab in our DFT code, with a search for lower electronic states, 3 runs (80 to 83 atoms): 29 to 407 s each on 16 vCPUs (AMD EPYC).", "r²SCAN+rVV10 single point on a slab in our DFT code, with a search for lower electronic states, 2 runs (80 to 83 atoms): 156 to 171 s each on 16 vCPUs (AMD EPYC).", "optB88-vdW single point on a slab in our DFT code, with a search for lower electronic states, 2 runs (80 to 83 atoms): 54 to 195 s each on 16 vCPUs (AMD EPYC, Intel Xeon).", "RPBE single point on a slab in our DFT code, with a search for lower electronic states, 2 runs (80 to 83 atoms): 37 to 86 s each on 16 vCPUs (AMD EPYC, Intel Xeon).", "searches for saddles and their ends with a learned potential, and not DFT (83 atoms): 20 s on one shared H100.", "rev-vdW-DF2 force constants of an adsorbate by finite differences in our DFT code (83 atoms): 342 s on 16 vCPUs (AMD EPYC)."]}